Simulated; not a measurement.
{"film": "amorphous In–Ga oxide (In:Ga = 3:1)", "defect": "one added F", "series": "Added F atoms in amorphous In–Ga oxide (In:Ga = 3:1), from site to site", "method": "Plane-wave PAW DFT in our DFT code, at the one k-point (¼, ¼, ¼) and at the film's own fixed lattice. r²SCAN found the structures, with the middle of a smooth cutoff at 330 eV in the searches and then at 540 eV. HSE06, DD-PBE0 and HISS are single points at those structures, at 510 eV. DD-PBE0 has 1/ε∞ = 0.255 of exact exchange, by the film's calculated ε∞, and HISS is a double range-separated hybrid. An even number of electrons was relaxed without spin, and then tested for a lower magnetic state in r²SCAN, but not in the hybrids. \"HSE06, relaxed\" is no single point, but has each structure converged again in HSE06. At each charge DFT relaxed starting structures about the site. Where a first round of those gave a form of the wanted sort, with an even number of electrons, a learned potential proposed more. The lowest form of that sort was taken, which needn't be the lowest in the cell. Where hops were searched, it then settled, step by step, into any lower minimum that it reaches with its charge kept, either over less than 0.2 eV or, if that minimum is no hop away, by a way no higher than its lowest hop. The film wasn't annealed about it. Only the ion F⁻ was searched, between the film's atoms or in the place of an O that it pushes out. The first starts lay within about 3.5 Å of the chosen O, and were followed wherever they relaxed to. A formation energy has the Fermi level at the same method's conduction edge, counts F from ½F₂ at rest, and has Kumagai and Oba's correction for a charge's images. The edges are from a 2×2×2 mesh through Γ. Electrons that spread over more than a quarter of the atoms are the band's, and give no value. Atoms' charges and spins, lengths and harmonic wavenumbers are r²SCAN's, the last with all but the defect's own atoms held. A free energy adds the ideal gases, those atoms' modes and an O₂'s spin states, less the chosen O's three modes for each O of the film that those atoms include or replace, and no other change in the film's vibrations or edges. To see whether the glass itself had relaxed, each of r²SCAN's forms was undone and relaxed, which can miss a gain. A form one hop away wasn't, and may include one. It's the end of a hop that was recorded, and others may end lower. In, Ga and Zn count as bonded to O, F or N within 2.65, 2.35 and 2.5 Å, and to Cl within 0.35 more. Two anions are bonded within 2.1 Å, or 2.3 with Cl. A metal's count of O leaves out an added O₂. Its bond to O is broken or made if it passes that length by 0.15 Å on both sides. Coordinates are in Å from the middle of the defect's anions, or from the O that has most of a lone hole, as are a form's distances to the chosen site and to other forms. The film's change leaves out any atom that is added or taken out, with its bonds.", "film's_making": "The film is modelled by 8 cubic, periodic and stoichiometric cells of 180 atoms, with no surface and no hydrogen of their own. A learned potential cooled each from a melt, at 10 K/ps from 1,900 to 700 K, at no pressure. r²SCAN relaxed the cells to zero pressure, though a cube keeps a shear stress of about 1 GPa, and aged them: it put a vacancy (neutral, and +2) or a proton at each O, or a hydride beside each metal atom, relaxed, undid that and relaxed again, and kept any form that was over 0.04 eV lower with no O–O or metal–metal bond. A wider search can still find lower ones. A sputtered or ALD film isn't made so, and its structure may differ.", "known_errors": "At 30 sites of ten such defects in three compositions, r²SCAN's search was repeated with up to twice the starts and other random shakes. Of their 55 forms, 51 kept their energy within 0.05 eV. The other four differed by 0.3 to 0.5 eV (20 to 35% of r²SCAN's mean gap), two each way, so a search can miss a lower form. In cells four times as large, relaxed again in r²SCAN at the lower cutoff and with no new search, 55 formation energies moved by 0.13 eV, and 39 levels by 0.12 (root mean squares; both about 9% of that gap). Those of charged added O, of two holes and of two trapped electrons moved by up to 0.5. At the same structures, 16 r²SCAN levels differed in VASP by 0.04 eV, and 47 formation energies by 0.08 (root mean squares; 3 and 6% of that gap).", "lab_check": "No energy or level of this defect in an amorphous film was compared with a measurement, so those and their trends with composition are unchecked. In crystals, the enthalpies of making ZnF₂ and GaF₃ from their metals' oxides and F₂, with O₂ given off, were compared with measured ones, at 298 K and with r²SCAN's harmonic modes. HSE06's were 2.5% off (0.05 eV for each F; a root mean square), within our bar of 0.2 eV, r²SCAN's and DD-PBE0's 3%, and HISS's 6%. HSE06's gap of amorphous InGaZnO₄ is 21% under measured ones, and DD-PBE0's and HISS's are 8 to 9% over.", "cell": {"atoms": "In54 Ga18 O108", "side_Å": 13.26, "film's_density_g/cm³": 6.51}, "site": "cell 7, site 162, an O that was chosen at random, apart from its cell's others", "cell's_gap_eV": {"r²SCAN": 1.27, "HSE06": 2.28, "DD-PBE0": 3.02, "HISS": 3.25, "HSE06, relaxed": 2.34}, "calculated_static_permittivity_in_the_correction": 15.0, "charges": [{"charge": "−1", "starting_structures": "54", "it_is": "a fluoride ion", "its_anions": [{"atom": "F", "its_metals_(and_how_many_O_each_has)": "In at 2.09 Å (4 O), In at 2.34 Å (4 O), In at 2.37 Å (6 O)", "Bader_charge_e": -0.79}], "from_the_chosen_site_Å": 6.88, "film's_change": {"furthest_move": "In by 0.99 Å", "move_over_0.5_Å": "1 In and 4 O", "bonds_broken": "5 In–O and 2 Ga–O", "bonds_made": "5 In–O"}, "atoms_within_3.5_Å_xyz": "F 0.00 0.00 0.00; In 2.01 -0.60 -0.12; In -1.81 -1.25 -0.79; In -0.16 1.71 -1.64; O -0.89 2.50 0.13; O -0.14 -2.39 -1.19; O 1.96 0.94 -1.58; O -1.75 0.28 -2.20; O -0.24 -0.66 2.75; O -2.66 -0.48 0.88; In 1.18 0.80 2.76; O 1.90 -2.28 1.30; O 2.84 0.38 1.55; Ga -1.93 -1.33 2.36", "its_own_atoms'_wavenumbers_cm⁻¹": [411, 266, 220], "formation_energy_eV": {"r²SCAN": -2.98, "HSE06": -2.86, "DD-PBE0": -3.21, "HISS": -3.55, "HSE06, relaxed": -2.9}, "of_which_the_images'_correction_in_r²SCAN_eV": 0.13, "to_add_for_a_free_energy_eV": {"against": "1 bar of F₂", "100 °C": 0.33}}], "notes": ["At charge −1, the film doesn't go back once the defect is undone, but in r²SCAN stays 0.06 eV over where it began."], "note_on_the_runs": "A run of rough relaxations has up to four, with the time of all and the steps of the longest.", "run_times": ["rough r²SCAN relaxations of a search, in our DFT code, 17 runs (180 to 181 atoms): 92 to 1,839 s each on 4 vCPUs (AMD EPYC, Intel Xeon).", "relaxations with a learned potential, and not DFT (181 atoms): 8 s on one shared H100.", "r²SCAN relaxation and single point, in our DFT code, 2 runs (180 to 181 atoms): 193 to 218 s each on 8 vCPUs (AMD EPYC).", "single points in HSE06, DD-PBE0, HISS, with the search for lower states, in our DFT code (181 atoms): 44 s on one H100.", "HSE06 relaxation and single point, in our DFT code (181 atoms): 24 s on one H100.", "r²SCAN force constants by finite differences, in our DFT code, 2 runs (180 to 181 atoms): 228 to 230 s each on 8 vCPUs (AMD EPYC).", "the molecule F₂ in each method, with its modes, in our DFT code (2 atoms): 210 s on 8 vCPUs (AMD EPYC 9755).", "rough r²SCAN relaxations of a search, in our DFT code (180 atoms): 9 s on one H200.", "r²SCAN relaxation and single point, in our DFT code (180 atoms): 24 s on one H200.", "single points in HSE06, DD-PBE0, HISS, with the search for lower states, in our DFT code (180 atoms): 54 s on one H200.", "HSE06 relaxation and single point, in our DFT code (180 atoms): 24 s on one H200.", "single points in r²SCAN, HSE06, DD-PBE0, HISS, with the search for lower states, in our DFT code (180 atoms): 154 s on one H200.", "single points in HSE06, with the search for lower states, in our DFT code (180 atoms): 47 s on one H200."]}